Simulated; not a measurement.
{"formula": "YInSn2Br8", "space_group": "P2/m", "property": "electric field gradients and quadrupole couplings", "method": {"name": "r²SCAN+rVV10", "program": "dft", "known_error": "In our tests on 74 crystals, 83 quadrupole couplings of various elements lay typically 10% from the measured ones, and within 25% four times in five, though small ones can be far off."}, "notes": ["The gradients are for atoms at rest. Vzz is the tensor's principal value of largest size. A coupling is the size of eQVzz/h, for the isotope's tabulated quadrupole moment Q (Stone, IAEA, INDC(NDS)-0833, 2021). A site's number counts its element's sites in the structure's order.", "Spin–orbit coupling is left out, which can move the gradients at and beside In and Sn. In our tests it moved some heavy elements' by next to nothing, and Bi's in Bi₂Se₃ by over half.", "The remaining notes are on the crystal's structure and ground state.", "The gap of a halide in r²SCAN+rVV10 is typically 25 to 35% too narrow, by our tests."], "structure": {"cell": {"a": 6.69, "b": 8.881, "c": 7.076, "beta": 91.15}, "sites": [["Y", "1a", 0, 0, 0], ["In", "1b", 0, 0.5, 0], ["Sn", "2l", 0.5, 0.2516, 0.5], ["Br", "2m", 0.226, 0, 0.6695], ["Br", "2n", 0.2628, 0.5, 0.6288], ["Br", "4o", 0.2541, 0.2227, 0.147]], "relaxed_in": "r²SCAN+rVV10", "starting_structure": "a calculated one from the Alexandria database"}, "values": {"sites": {"Y": {"Vzz_1e21_V_per_m2": -0.88, "asymmetry": 0.45}, "In": {"Vzz_1e21_V_per_m2": -2.29, "asymmetry": 0.28, "isotope": "115In", "quadrupole_coupling_size_MHz": 42.7, "highest_NQR_line_MHz": 7.07}, "Sn": {"Vzz_1e21_V_per_m2": -4.14, "asymmetry": 0.3}, "Br1": {"Vzz_1e21_V_per_m2": -15.7, "asymmetry": 0.59, "Vzz_axis": "at 78° to its shortest bond (to Y)", "isotope": "79Br", "quadrupole_coupling_size_MHz": 117, "highest_NQR_line_MHz": 61.9}, "Br2": {"Vzz_1e21_V_per_m2": -18.5, "asymmetry": 0.39, "Vzz_axis": "at 85° to its shortest bond (to Sn)", "isotope": "79Br", "quadrupole_coupling_size_MHz": 138, "highest_NQR_line_MHz": 70.6}, "Br3": {"Vzz_1e21_V_per_m2": 15.3, "asymmetry": 0.7, "Vzz_axis": "at 33° to its shortest bond (to Y)", "isotope": "79Br", "quadrupole_coupling_size_MHz": 114, "highest_NQR_line_MHz": 61.7}}}, "ground_state": {"method": "r²SCAN+rVV10", "program": "dft", "energy_above_hull_meV_per_atom": 66, "magnetic_order": "none"}, "notes_on_the_results": {"notes": ["By Löwdin's projections, Br1's p orbital along the axis of Vzz holds 1.90 electrons, and the two across it 1.76 each on average; Br2's p orbital along the axis of Vzz holds 1.92 electrons, and the two across it 1.71 each on average; Br3's p orbital along the axis of Vzz holds 1.70 electrons, and the two across it 1.84 each on average. These counts move charge from anions to cations, so they compare only between sites with like neighbours, and to about 0.03 electron. In our tests such counts followed large changes of a gradient, but not always those of about 10%."]}, "run_times": {"this_property": ["r²SCAN+rVV10 single point with electric field gradients (12 atoms, 96 k-points): 6 s on 16 vCPUs (AMD EPYC).", "r²SCAN+rVV10 single point (12 atoms, 96 k-points): 18 s on 16 vCPUs (Intel Xeon).", "Together these used 6.4 vCPU-minutes."]}}